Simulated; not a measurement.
{"formula": "Re3B", "space_group": "Cmcm", "property": "relaxed structure and ground state", "method": {"name": "revPBE", "program": "dft", "in_general": "The crystal is relaxed with density functional theory in a plane-wave PAW code, using revPBE, a GGA functional, with spin. DFT starts from a learned potential's guess (PET-MAD or PET-OMat) where that lies near the starting structure, and from the starting structure too where the guess goes far. A few collinear magnetic orders are tried wherever a moment survives, and the relaxation keeps the starting symmetry unless such an order lowers it. All this is at 0 K, for perfectly ordered crystals, without zero-point energy, spin–orbit coupling, a Hubbard U or long-range dispersion forces.", "caveats": ["This is the usual orthorhombic Re₃B. A monoclinic form has been made under high pressure, of which we have no coordinates."]}, "values": {"volume_Å3_per_atom": 12.62, "density_g_per_cm3": 18.74, "formation_energy_eV_per_atom": -0.205, "band_gap_eV": 0.0, "magnetic_order": "none"}, "structure": {"cell": {"a": 2.913, "b": 9.421, "c": 7.355}, "sites": [["Re", "4c", 0, 0.076, 0.25], ["Re", "8f", 0, 0.3669, 0.0653], ["B", "4c", 0, 0.7547, 0.25]], "relaxed_in": "revPBE", "starting_structure": "a measured one from the Crystallography Open Database", "before_relaxation": {"space_group": "Cmcm", "cell": {"a": 2.89, "b": 9.313, "c": 7.258}, "sites": [["Re", "4c", 0, 0.0738, 0.25], ["Re", "8f", 0, 0.3655, 0.062], ["B", "4c", 0, 0.756, 0.25]]}}, "measured": ["Measured at an unlisted temperature: a = 2.890 Å, b = 9.313 Å and c = 7.258 Å (Acta Chemica Scandinavica, 1960; COD 1511311). The relaxed volume is 3.3% larger. In the measured cell, the relaxed fractional coordinates put every atom within 0.03 Å of its measured place."], "notes_on_the_results": {"notes": ["Relaxed Re₃B: space group Cmcm, 8 atoms in the primitive cell, 12.62 Å³ per atom, 18.74 g/cm³", "Neighbours: Re1 has 2 B at 2.23 Å (82° apart) and 12 Re at 2.79 to 3.06 Å. Re2 has 3 B (2 at 2.25 and 1 at 2.59 Å, the nearest two 80° apart) and 11 Re at 2.69 to 3.06 Å. B has 8 Re (2 at 2.23, 4 at 2.25 and 2 at 2.59 Å).", "Formation energy: −0.205 eV per atom, from hcp Re (space group P6_3/mmc) and α-rhombohedral B (space group R-3m).", "Magnetism: no moments. No lower state came from starting with parallel spins.", "Band gap (revPBE): none, so it is a metal. The density of states at the Fermi level, averaged over about 0.1 eV, is 0.58 per eV per atom."]}, "run_times": {"this_calculation": ["revPBE single point, 5 runs (8 atoms): from 6 s (324 k-points, light settings) to 13 s (864 k-points) on 4 vCPUs (Intel Xeon), summing to 48 s.", "revPBE relaxation (8 atoms, 432 k-points, 8 steps): 21 s on 4 vCPUs (Intel Xeon).", "revPBE relaxation (8 atoms, 864 k-points, 4 steps): 12 s on 16 vCPUs (Intel Xeon).", "revPBE single point with band energies (8 atoms, 432 k-points, bands at 360 k-points): 16 s on 4 vCPUs (Intel Xeon).", "Together these used 8.9 vCPU-minutes."]}}